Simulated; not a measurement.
{"formula": "Ba3Ru2O9", "space_group": "R-3c", "property": "dielectric response", "method": {"name": "PBEsol+U (U = 3.5 eV on Ru) perturbation theory, at 0 K", "program": "dft", "known_error": "In our tests of PBEsol on magnetic insulators, nearly all with a U, the electronic permittivity was typically 17% above the measured one (17 crystals, whose mean errors ran from 5 to 40%), and the static one typically 15% off, mostly too high, and at worst by about 43% (19, many measured at room temperature), but no tested crystal had a moment on a 4d or 5d metal."}, "notes": ["HSE06, or a U, can also open a gap in a crystal that is really a metal, and an insulator's response then doesn't apply to it.", "The remaining notes are on the crystal's structure and ground state.", "Without a U, r²SCAN can turn an insulating oxide or halide with moments into a metal.", "r²SCAN can give a metal moments that are too large, or that the real one lacks, and can choose the wrong order."], "caution": "Some of these results are doubtful; see the notes after them.", "structure": {"cell": {"a": 10.013, "c": 13.894}, "sites": [["Ba", "18e", 0.3329, 0, 0.25], ["Ru", "12c", 0, 0, 0.1476], ["O", "18e", 0.853, 0, 0.25], ["O", "36f", 0.0003, 0.1613, 0.4126]], "relaxed_in": "r²SCAN", "starting_structure": "a calculated one from the Alexandria database"}, "values": {"static_permittivity": null, "electronic_permittivity": null, "ionic_permittivity": null, "refractive_index": null, "principal_refractive_indices": null, "birefringence": null, "reflectance_below_the_gap": null, "electronic_polarisability_Å3_per_formula_unit": null, "static_permittivity_tensor": null, "electronic_permittivity_tensor": null, "born_charges_e": null, "infrared_active_frequencies_cm-1": null, "permittivity_that_each_adds": null, "other_optical_frequencies_cm-1": null, "highest_polar_longitudinal_frequency_cm-1": null}, "ground_state": {"method": "r²SCAN", "program": "dft", "energy_above_hull_meV_per_atom": 0, "magnetic_order": "ferromagnetic"}, "notes_on_the_results": {"notes": ["No permittivity is given. In r²SCAN the gap is under 0.3 eV, so the crystal was relaxed again in PBEsol+U, with a U of 3.5 eV on Ru. These results are for that crystal, and the structure that is given is the one from which it began. The new cell is 3.3% smaller. In PBEsol+U the crystal has no gap, so it screens a steady field completely.", "The crystal has no gap in r²SCAN, and a separate run found one of 0.64 eV in HSE06.", "The remaining notes are on the crystal's structure and ground state.", "The Ru ions lie on a symmetry axis and, by a rough count from the net moment, may have their d level partly filled. Uniform strains that split it led to no clearly lower state, but no run started from a Jahn–Teller distortion that alternates from ion to ion. So r²SCAN could have missed a gap that needs such a distortion, or an order of the orbitals or charges.", "The ground state leaves out spin–orbit coupling, which is strong on Ru, and can change or remove the moments, and with them the order and any gap."]}, "run_times": {"this_property": ["PBEsol+U single point, 4 runs (28 atoms, 3×3×3 k-mesh, spin-polarised): 16 to 57 s each on 4 vCPUs (AMD EPYC), summing to 1.9 min.", "PBEsol+U single point (28 atoms, 256 k-points, spin-polarised): 21 s on 16 vCPUs (AMD EPYC).", "PBEsol+U search for the lowest filling of the orbitals (28 atoms, 2×2×2 k-mesh, spin-polarised, light settings): 3.4 min on 4 vCPUs (AMD EPYC).", "PBEsol+U relaxation (28 atoms, 108 k-points, spin-polarised, 7 steps): 33 s on 16 vCPUs (AMD EPYC).", "PBEsol+U single point with band energies, 2 runs (28 atoms, 256 k-points, spin-polarised): 30 s (bands at 24 k-points) and 60 s (bands at 101 k-points) on 16 vCPUs (AMD EPYC).", "Together these used 59 vCPU-minutes."]}}